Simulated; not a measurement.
{"formula": "Ca8RhAg2", "space_group": "C2/m", "property": "relaxed structure and formation energy", "method": {"name": "r²SCAN", "program": "dft", "known_error": "On alloys and other crystals with few anions or none in our tests, it missed measured formation enthalpies by 0.05 eV per atom and volumes by 1.5% on average. Its competing phases and elements may have used any of our builds. Put on one zero, their energies agreed within 0.13 meV per atom in nine of ten, but about one magnetic run in fifty ended in another state."}, "notes": ["A learned potential took the relaxation's first steps, and DFT finished it. No distortion of lower symmetry was looked for, except any that an order of spins or orbitals brings, so the crystal may be unstable against one.", "The hull is built from a list of measured and predicted phases of these elements, in the same method. Most of those were relaxed by a learned potential and then loosely by DFT, which in a few left the potential's cell as it was.", "In our tests the cohesive energies of 22 transition metals missed by 0.4 eV per atom on average, and a compound carries its elements' errors in proportion.", "The states at the Fermi level are averaged over about 0.1 eV.", "A label such as Ca1 counts that element's sites, in the structure's order.", "The formation energy is relative to fcc Ca, fcc Rh and fcc Ag.", "Our list of phases has no other structure of this formula, so none was compared."], "structure": {"cell": {"a": 22.474, "b": 4.251, "c": 7.765, "beta": 92.26}, "sites": [["Ca", "4i", 0.1029, 0, 0.521], ["Ca", "4i", 0.1223, 0, 0.0198], ["Ca", "4i", 0.2661, 0, 0.2924], ["Ca", "4i", 0.4947, 0, 0.7719], ["Rh", "2a", 0, 0, 0], ["Ag", "4i", 0.3352, 0, 0.69]], "relaxed_in": "r²SCAN", "before_relaxation": {"source": "a calculated one from the Alexandria database", "space_group": "C2/m", "cell": {"a": 22.295, "b": 4.252, "c": 7.809, "beta": 91.57}, "sites": [["Ca", "4i", 0.102, 0, 0.5218], ["Ca", "4i", 0.1238, 0, 0.0147], ["Ca", "4i", 0.2678, 0, 0.2958], ["Ca", "4i", 0.494, 0, 0.7705], ["Rh", "2a", 0, 0, 0], ["Ag", "4i", 0.335, 0, 0.6941]]}}, "values": {"formation_energy_eV_per_atom": -0.184, "energy_above_hull_meV_per_atom": 57, "cohesive_energy_eV_per_atom": 2.72, "band_gap_eV": 0.0, "states_at_fermi_level_per_eV_per_atom": 0.76, "unenhanced_sommerfeld_coefficient_mJ_per_K2_per_mol_of_atoms": 1.78, "density_g_per_cm3": 2.86, "volume_Å3_per_atom": 33.69, "magnetic_order": "none", "dimensions_of_bonding": 3, "is_polar": false, "nearest_neighbours_Å": {"Ca–Rh": 2.75, "Ca–Ag": 3.05}, "neighbours": {"Ca1": "2 Ag at 3.05 Å (88° apart) and 8 Ca at 3.76 to 3.93 Å", "Ca2": "1 Rh at 2.75 Å, 2 Ag at 3.21 Å and 7 Ca at 3.79 to 4.00 Å", "Ca3": "3 Ag (2 at 3.12 and 1 at 3.40 Å) and 5 Ca (1 at 3.79, 2 at 3.87 and 2 at 3.95 Å)", "Ca4": "2 Rh at 2.77 Å (100° apart), 7 Ca at 3.54 to 3.82 Å and 1 Ag at 3.62 Å", "Rh": "6 Ca (2 at 2.75 and 4 at 2.77 Å) [octahedron, angles 80 to 100°]", "Ag": "8 Ca at 3.05 to 3.62 Å"}, "lowest_mixture_of_other_formulas": [{"formula": "Ca5Rh", "space_group": "Pnma", "share_of_atoms": 0.468, "formation_energy_eV_per_atom": -0.215, "structure_is_from": "the Materials Project"}, {"formula": "Ca5Ag3", "space_group": "I4/mcm", "share_of_atoms": 0.416, "formation_energy_eV_per_atom": -0.257, "structure_is_from": "the Materials Project"}, {"formula": "Ca6RhAg2", "space_group": "P-62m", "share_of_atoms": 0.117, "formation_energy_eV_per_atom": -0.287, "structure_is_by_analogy": true}], "energy_above_that_mixture_meV_per_atom": 57}, "notes_on_the_results": {"notes": ["No moments survive from a start with parallel spins. The first, coarse run had moments, which died in the relaxation."]}, "run_times": {"relaxation_and_ground_state": ["The learned potential PET-MAD, first guess at the structure, which DFT may not use (11 atoms): 14 s on 4 vCPUs (AMD EPYC).", "r²SCAN single point, 2 runs (11 atoms): 21 s (135 k-points, light settings) and 37 s (36 k-points, spin-polarised) on 4 vCPUs (Intel Xeon).", "r²SCAN single point, 2 runs (11 atoms): 21 s (288 k-points) and 31 s (135 k-points, spin-polarised, light settings) on 16 vCPUs (Intel Xeon).", "r²SCAN relaxation (11 atoms, 135 k-points, spin-polarised, 5 steps): 1.7 min on 16 vCPUs (Intel Xeon).", "r²SCAN single point with band energies (11 atoms, 135 k-points, bands at 225 k-points): 18 s on 16 vCPUs (Intel Xeon).", "Together these used 50 vCPU-minutes."]}}